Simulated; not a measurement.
{"formula": "U(BH4)4", "space_group": "Cmcm", "property": "magnetic ground state among collinear orders", "method": {"name": "r²SCAN+rVV10", "program": "dft", "known_error": "On compounds of Ce, Yb and the actinides in our tests, it told rightly whether a magnet has a net moment or is an antiferromagnet in 29 of 41, and gave moments to 30 of 43 that have no magnetic order."}, "notes": ["The moments are spins alone, and a site's is that within a sphere whose radius is about 0.4 of its atom's shortest bond.", "The values with spin–orbit coupling rest on a further run, with no atom moved and the spins started along c. All the others leave it out.", "A real form can lie above another if it is made at high pressure or temperature. DFT can also misrank two forms, as r²SCAN puts rutile above anatase, and hcp Co above bcc.", "A partly filled 5f shell has several states in r²SCAN, and a calculation can end in one that is up to 0.1 eV per atom above the lowest, with another gap and another ranking of the magnetic orders.", "The moments on uranium are the spins alone, without the orbital moment, which opposes the spin and is usually as large or larger. The real moments on uranium, and their order, may be quite different, or they may vanish.", "r²SCAN puts the filled 5f levels of uranium too high and the empty ones too low, so the real gap may be much wider than r²SCAN's."], "caution": "Some of these results are doubtful; see the notes after them.", "structure": {"cell": {"a": 7.883, "b": 7.794, "c": 11.596}, "sites": [["U", "4c", 0, 0.1954, 0.25], ["B", "8f", 0, 0.2648, 0.0392], ["B", "8g", 0.2135, 0.9046, 0.25], ["H", "8f", 0, 0.3014, 0.5606], ["H", "8f", 0, 0.3913, 0.104], ["H", "8g", 0.1375, 0.4531, 0.25], ["H", "8g", 0.2024, 0.7474, 0.25], ["H", "16h", 0.1266, 0.182, 0.0707], ["H", "16h", 0.1475, 0.0405, 0.662]], "relaxed_in": "r²SCAN+rVV10", "starting_structure": "a calculated one from the Materials Project"}, "values": {"magnetic_order": "ferromagnetic", "kind_of_order_is_decided_in_this_method": false, "net_moment_μB_per_formula_unit": 2.0, "magnetisation_T": 0.13, "site_moments_μB": {"U": 1.67}, "with_spin_orbit": {"sizes_of_spin_moments_μB": {"U": 1.6}, "net_spin_moment_μB_per_formula_unit": 1.93}, "without_it_on_the_same_k_points": {"sizes_of_spin_moments_μB": {"U": 1.67}, "net_spin_moment_μB_per_formula_unit": 2.0}, "list_of_orders": [{"order": "parallel spins", "energy_meV_per_magnetic_atom": 0}, {"order": "spins opposed in none of the U–U pairs at 5.54 Å and half at 6.55 Å", "energy_meV_per_magnetic_atom": 0.0}, {"order": "spins opposed in none of the U–U pairs at 5.54 Å and all at 6.55 Å", "energy_meV_per_magnetic_atom": 0.0}, {"order": "spins opposed in half of the U–U pairs at 5.54 Å and all at 6.55 Å", "energy_meV_per_magnetic_atom": 3.7}, {"order": "spins opposed in all of the U–U pairs at 5.54 Å and all at 6.55 Å", "energy_meV_per_magnetic_atom": 6.8}]}, "ground_state": {"method": "r²SCAN+rVV10", "program": "dft", "energy_above_hull_meV_per_atom": 7}, "notes_on_the_results": {"notes": ["By their coarse meshes of k-points, the list's energies can be several meV off.", "The crystal lies 7 meV per atom above another structure of this formula, one from the Materials Project in space group P4_32_12.", "The magnetic order is undecided, since the lowest states are too close to rank with confidence. One of them has opposed spins and no net moment, and the values are for another.", "This is the lowest state found from ten collinear starts. The list's distances and energies, per U, are from rougher runs with fewer k-points, on the structure relaxed from parallel spins. In the rougher runs, an opposed order at +3.7 meV per U has a gap in r²SCAN+rVV10 that is 0.10 eV wider than parallel spins'. The list leaves out further states, from +3.7 up."]}}